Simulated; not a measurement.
{"material": "amorphous Y₀.₈Si₀.₂O₁.₆ on 4H-SiC", "family": "amorphous insulators on GaN and silicon carbide", "design": {"channel": "4H-SiC", "host": "Y", "guest": "Si", "share": 0.2, "nitrogen": 0}, "what": "one periodic stack of amorphous Y₀.₈Si₀.₂O₁.₆ and 4H-SiC(0001), with two interfaces", "formula": "Y28C120H24O68Si127", "method": "Quenched from the melt with the learned potential PET-MAD, and partly relaxed in r²SCAN with the channel's inner planes held. The barriers use this stack's line-up, HSE06 edges for the channel, and dielectric-dependent PBE0 edges for the vibrating glass. The channel is two mirrored halves, whose backs are capped with hydrogen and face each other across a gap.", "check_against_measurements": {"summary": "Barriers for holes were compared with 18 photoemission values from three groups, mostly of simple oxides on GaN. A change of insulator within one group's values was 0.63 eV off, against 1.03 eV for predicting no change, but among the metal oxides alone it was hardly better than predicting no change. Barriers for electrons failed the same check (1.6 eV off, no better than no change), and oxynitrides, the interface's own dipole and the other properties are unchecked.", "properties": {"barrier for holes": {"bar": "missed, with an error in a change of 0.63 eV, where 0.5 was allowed and predicting no change gives 1.03", "least_change_taken_as_resolved": "0.65 eV"}}, "failed": {"barrier for electrons": "an error in a change of 1.63 eV, against a bar of 0.50 and 1.60 for predicting no change"}}, "known_limit": "Against 12 measured cases on GaN and SiC, ten of this method's conduction edges were within about 0.8 eV, as often high as low. MgO's was about 3 eV too low, and that of an oxide of Al and Ti 1.5 eV too high. So a change in the barrier for electrons between insulators was no better than predicting none.", "caveats": ["By our own rule, a cell is partly crystallised if its cations' strongest Bragg peak is over half a perfect crystal's. Glassy ones have 0.15 to 0.4 of it, and some lie between.", "The hybrid's gaps of these glasses can miss those of real films by about 2 eV either way. Silica's is 9.9 eV against a measured 8.9 (Afanas'ev and Stesmans, 2000), and MgO's barriers on GaN are 2.3 eV for holes and 0.1 for electrons, against a measured 1.2 and 2.8 (Supardan and colleagues, 2019)."], "quench_ps": 13.8, "partly_crystallised": false, "strongest_bragg_peak_of_the_cations": 0.293, "barriers_ev": {"electrons": -0.134, "holes": 3.266}, "r2scan_gap_at_one_k_point_ev": 2.03, "largest_force_left_ev_angstrom": 0.102, "structure_from_learned_potential": {"lattice_angstrom": [[9.228, 5.328, 0.0], [-9.228, 5.328, 0.0], [0.0, 0.0, 44.969]], "sites_fractional": [["Si", 0.004, 0.5085, 0.6094], ["Si", 0.1727, 0.8387, 0.6092], ["Si", 0.0028, 0.0053, 0.611], ["Si", 0.1697, 0.3415, 0.6101], ["Si", 0.3377, 0.6723, 0.6105], ["Si", 0.3372, 0.1739, 0.6105], ["Si", 0.5035, 0.502, 0.6095], ["Si", 0.6662, 0.8372, 0.6117], ["Si", 0.5028, 0.0034, 0.609], ["Si", 0.6688, 0.3329, 0.6097], ["Si", 0.8346, 0.6688, 0.6114], ["Si", 0.8347, 0.169, 0.6085], ["C", 0.1709, 0.6716, 0.5955], ["C", 0.3363, 0.0059, 0.5956], ["C", 0.1685, 0.1719, 0.5967], ["C", 0.3373, 0.5044, 0.5958], ["C", 0.5019, 0.8367, 0.5955], ["C", 0.5034, 0.3363, 0.5955], ["C", 0.6698, 0.671, 0.5969], ["C", 0.8355, 0.0017, 0.5962], ["C", 0.6689, 0.1684, 0.5949], ["C", 0.8347, 0.5035, 0.5961], ["C", 0.002, 0.8363, 0.5972], ["C", 0.0018, 0.3385, 0.5959], ["Si", 0.1676, 0.6675, 0.5535], ["Si", 0.3338, 0.001, 0.5536], ["Si", 0.1668, 0.1675, 0.5541], ["Si", 0.334, 0.5008, 0.5538], ["Si", 0.5003, 0.8336, 0.5537], ["Si", 0.5004, 0.3337, 0.5536], ["Si", 0.6673, 0.6676, 0.5542], ["Si", 0.8336, 0.9998, 0.5539], ["Si", 0.6668, 0.1668, 0.5532], ["Si", 0.8333, 0.5007, 0.5538], ["Si", 0.9999, 0.8337, 0.5542], ["Si", 0.0003, 0.3343, 0.5536], ["C", 0.1667, 0.5, 0.5395], ["C", 0.3333, 0.8333, 0.5395], ["C", 0.1667, 1.0, 0.5395], ["C", 0.3333, 0.3333, 0.5395], ["C", 0.5, 0.6667, 0.5395], ["C", 0.5, 0.1667, 0.5395], ["C", 0.6667, 0.5, 0.5395], ["C", 0.8333, 0.8333, 0.5395], ["C", 0.6667, 1.0, 0.5395], ["C", 0.8333, 0.3333, 0.5395], ["C", 0.0, 0.6667, 0.5395], ["C", 0.0, 0.1667, 0.5395], ["Si", 0.1667, 0.5, 0.4974], ["Si", 0.3333, 0.8333, 0.4974], ["Si", 0.1667, 1.0, 0.4974], ["Si", 0.3333, 0.3333, 0.4974], ["Si", 0.5, 0.6667, 0.4974], ["Si", 0.5, 0.1667, 0.4974], ["Si", 0.6667, 0.5, 0.4974], ["Si", 0.8333, 0.8333, 0.4974], ["Si", 0.6667, 1.0, 0.4974], ["Si", 0.8333, 0.3333, 0.4974], ["Si", 0.0, 0.6667, 0.4974], ["Si", 0.0, 0.1667, 0.4974], ["C", 0.1667, 0.6667, 0.4834], ["C", 0.3333, 0.0, 0.4834], ["C", 0.1667, 0.1667, 0.4834], ["C", 0.3333, 0.5, 0.4834], ["C", 0.5, 0.8333, 0.4834], ["C", 0.5, 0.3333, 0.4834], ["C", 0.6667, 0.6667, 0.4834], ["C", 0.8333, 0.0, 0.4834], ["C", 0.6667, 0.1667, 0.4834], ["C", 0.8333, 0.5, 0.4834], ["C", 0.0, 0.8333, 0.4834], ["C", 0.0, 0.3333, 0.4834], ["Si", 0.1667, 0.6667, 0.4414], ["Si", 0.3333, 0.0, 0.4414], ["Si", 0.1667, 0.1667, 0.4414], ["Si", 0.3333, 0.5, 0.4414], ["Si", 0.5, 0.8333, 0.4414], ["Si", 0.5, 0.3333, 0.4414], ["Si", 0.6667, 0.6667, 0.4414], ["Si", 0.8333, 0.0, 0.4414], ["Si", 0.6667, 0.1667, 0.4414], ["Si", 0.8333, 0.5, 0.4414], ["Si", 0.0, 0.8333, 0.4414], ["Si", 0.0, 0.3333, 0.4414], ["C", 1.0, 0.5, 0.4276], ["C", 0.1667, 0.8333, 0.4276], ["C", 0.0, 0.0, 0.4276], ["C", 0.1667, 0.3333, 0.4276], ["C", 0.3333, 0.6667, 0.4276], ["C", 0.3333, 0.1667, 0.4276], ["C", 0.5, 0.5, 0.4276], ["C", 0.6667, 0.8333, 0.4276], ["C", 0.5, 1.0, 0.4276], ["C", 0.6667, 0.3333, 0.4276], ["C", 0.8333, 0.6667, 0.4276], ["C", 0.8333, 0.1667, 0.4276], ["Si", 1.0, 0.5, 0.3854], ["Si", 0.1667, 0.8333, 0.3854], ["Si", 0.0, 0.0, 0.3854], ["Si", 0.1667, 0.3333, 0.3854], ["Si", 0.3333, 0.6667, 0.3854], ["Si", 0.3333, 0.1667, 0.3854], ["Si", 0.5, 0.5, 0.3854], ["Si", 0.6667, 0.8333, 0.3854], ["Si", 0.5, 1.0, 0.3854], ["Si", 0.6667, 0.3333, 0.3854], ["Si", 0.8333, 0.6667, 0.3854], ["Si", 0.8333, 0.1667, 0.3854], ["C", 0.1667, 0.6667, 0.3714], ["C", 0.3333, 0.0, 0.3714], ["C", 0.1667, 0.1667, 0.3714], ["C", 0.3333, 0.5, 0.3714], ["C", 0.5, 0.8333, 0.3714], ["C", 0.5, 0.3333, 0.3714], ["C", 0.6667, 0.6667, 0.3714], ["C", 0.8333, 0.0, 0.3714], ["C", 0.6667, 0.1667, 0.3714], ["C", 0.8333, 0.5, 0.3714], ["C", 0.0, 0.8333, 0.3714], ["C", 0.0, 0.3333, 0.3714], ["H", 0.1667, 0.6667, 0.3476], ["H", 0.3333, 0.0, 0.3476], ["H", 0.1667, 0.1667, 0.3476], ["H", 0.3333, 0.5, 0.3476], ["H", 0.5, 0.8333, 0.3476], ["H", 0.5, 0.3333, 0.3476], ["H", 0.6667, 0.6667, 0.3476], ["H", 0.8333, 0.0, 0.3476], ["H", 0.6667, 0.1667, 0.3476], ["H", 0.8333, 0.5, 0.3476], ["H", 0.0, 0.8333, 0.3476], ["H", 0.0, 0.3333, 0.3476], ["Si", 0.9996, 0.5022, 0.9991], ["Si", 0.1712, 0.8356, 0.9995], ["Si", 0.9936, 0.9972, 0.999], ["Si", 0.1596, 0.3235, 0.9996], ["Si", 0.3302, 0.6655, 0.0007], ["Si", 0.331, 0.1624, 0.9991], ["Si", 0.4898, 0.4941, 0.999], ["Si", 0.6586, 0.8241, 0.9995], ["Si", 0.5006, 0.0005, 0.0002], ["Si", 0.6637, 0.3358, 0.999], ["Si", 0.8324, 0.6663, 0.0001], ["Si", 0.8287, 0.164, 0.9994], ["C", 0.1646, 0.6663, 0.0139], ["C", 0.3338, 0.9997, 0.0143], ["C", 0.1624, 0.161, 0.0138], ["C", 0.3262, 0.4953, 0.0135], ["C", 0.4975, 0.8307, 0.0142], ["C", 0.496, 0.3319, 0.0131], ["C", 0.6615, 0.6602, 0.0133], ["C", 0.8268, 0.9956, 0.0132], ["C", 0.6663, 0.1695, 0.0135], ["C", 0.8327, 0.5002, 0.0136], ["C", 0.0, 0.8334, 0.0129], ["C", 0.9967, 0.3318, 0.0128], ["Si", 0.1662, 0.6667, 0.0559], ["Si", 0.3333, 0.0, 0.0559], ["Si", 0.1659, 0.1654, 0.0557], ["Si", 0.3321, 0.4989, 0.0558], ["Si", 0.4998, 0.833, 0.056], ["Si", 0.4994, 0.3331, 0.0555], ["Si", 0.6655, 0.6652, 0.0557], ["Si", 0.8321, 0.9993, 0.0556], ["Si", 0.6668, 0.1675, 0.0557], ["Si", 0.8333, 0.5, 0.0557], ["Si", 0.0004, 0.8337, 0.0555], ["Si", 0.9994, 0.3332, 0.0555], ["C", 0.1667, 0.5, 0.0699], ["C", 0.3333, 0.8333, 0.0699], ["C", 0.1667, 1.0, 0.0699], ["C", 0.3333, 0.3333, 0.0699], ["C", 0.5, 0.6667, 0.0699], ["C", 0.5, 0.1667, 0.0699], ["C", 0.6667, 0.5, 0.0699], ["C", 0.8333, 0.8333, 0.0699], ["C", 0.6667, 1.0, 0.0699], ["C", 0.8333, 0.3333, 0.0699], ["C", 0.0, 0.6667, 0.0699], ["C", 0.0, 0.1667, 0.0699], ["Si", 0.1667, 0.5, 0.112], ["Si", 0.3333, 0.8333, 0.112], ["Si", 0.1667, 1.0, 0.112], ["Si", 0.3333, 0.3333, 0.112], ["Si", 0.5, 0.6667, 0.112], ["Si", 0.5, 0.1667, 0.112], ["Si", 0.6667, 0.5, 0.112], ["Si", 0.8333, 0.8333, 0.112], ["Si", 0.6667, 1.0, 0.112], ["Si", 0.8333, 0.3333, 0.112], ["Si", 0.0, 0.6667, 0.112], ["Si", 0.0, 0.1667, 0.112], ["C", 0.1667, 0.6667, 0.126], ["C", 0.3333, 0.0, 0.126], ["C", 0.1667, 0.1667, 0.126], ["C", 0.3333, 0.5, 0.126], ["C", 0.5, 0.8333, 0.126], ["C", 0.5, 0.3333, 0.126], ["C", 0.6667, 0.6667, 0.126], ["C", 0.8333, 0.0, 0.126], ["C", 0.6667, 0.1667, 0.126], ["C", 0.8333, 0.5, 0.126], ["C", 0.0, 0.8333, 0.126], ["C", 0.0, 0.3333, 0.126], ["Si", 0.1667, 0.6667, 0.168], ["Si", 0.3333, 0.0, 0.168], ["Si", 0.1667, 0.1667, 0.168], ["Si", 0.3333, 0.5, 0.168], ["Si", 0.5, 0.8333, 0.168], ["Si", 0.5, 0.3333, 0.168], ["Si", 0.6667, 0.6667, 0.168], ["Si", 0.8333, 0.0, 0.168], ["Si", 0.6667, 0.1667, 0.168], ["Si", 0.8333, 0.5, 0.168], ["Si", 0.0, 0.8333, 0.168], ["Si", 0.0, 0.3333, 0.168], ["C", 1.0, 0.5, 0.1819], ["C", 0.1667, 0.8333, 0.1819], ["C", 0.0, 0.0, 0.1819], ["C", 0.1667, 0.3333, 0.1819], ["C", 0.3333, 0.6667, 0.1819], ["C", 0.3333, 0.1667, 0.1819], ["C", 0.5, 0.5, 0.1819], ["C", 0.6667, 0.8333, 0.1819], ["C", 0.5, 1.0, 0.1819], ["C", 0.6667, 0.3333, 0.1819], ["C", 0.8333, 0.6667, 0.1819], ["C", 0.8333, 0.1667, 0.1819], ["Si", 1.0, 0.5, 0.224], ["Si", 0.1667, 0.8333, 0.224], ["Si", 0.0, 0.0, 0.224], ["Si", 0.1667, 0.3333, 0.224], ["Si", 0.3333, 0.6667, 0.224], ["Si", 0.3333, 0.1667, 0.224], ["Si", 0.5, 0.5, 0.224], ["Si", 0.6667, 0.8333, 0.224], ["Si", 0.5, 1.0, 0.224], ["Si", 0.6667, 0.3333, 0.224], ["Si", 0.8333, 0.6667, 0.224], ["Si", 0.8333, 0.1667, 0.224], ["C", 0.1667, 0.6667, 0.238], ["C", 0.3333, 0.0, 0.238], ["C", 0.1667, 0.1667, 0.238], ["C", 0.3333, 0.5, 0.238], ["C", 0.5, 0.8333, 0.238], ["C", 0.5, 0.3333, 0.238], ["C", 0.6667, 0.6667, 0.238], ["C", 0.8333, 0.0, 0.238], ["C", 0.6667, 0.1667, 0.238], ["C", 0.8333, 0.5, 0.238], ["C", 0.0, 0.8333, 0.238], ["C", 0.0, 0.3333, 0.238], ["H", 0.1667, 0.6667, 0.2618], ["H", 0.3333, 0.0, 0.2618], ["H", 0.1667, 0.1667, 0.2618], ["H", 0.3333, 0.5, 0.2618], ["H", 0.5, 0.8333, 0.2618], ["H", 0.5, 0.3333, 0.2618], ["H", 0.6667, 0.6667, 0.2618], ["H", 0.8333, 0.0, 0.2618], ["H", 0.6667, 0.1667, 0.2618], ["H", 0.8333, 0.5, 0.2618], ["H", 0.0, 0.8333, 0.2618], ["H", 0.0, 0.3333, 0.2618], ["Y", 0.7052, 0.4033, 0.8675], ["O", 0.1703, 0.514, 0.7062], ["O", 0.0105, 0.2795, 0.8449], ["Y", 0.1676, 0.1243, 0.9323], ["Y", 0.6642, 0.4713, 0.6761], ["Y", 0.0203, 0.6935, 0.6774], ["Y", 0.1905, 0.587, 0.87], ["O", 0.1006, 0.9515, 0.698], ["O", 0.6445, 0.966, 0.8523], ["O", 0.0242, 0.4763, 0.754], ["O", 0.5858, 0.7285, 0.8177], ["O", 0.3331, 0.3705, 0.7342], ["O", 0.1664, 0.3672, 0.791], ["O", 0.1857, 0.8359, 0.963], ["O", 0.5888, 0.3708, 0.7293], ["O", 0.3252, 0.1562, 0.9633], ["Y", 0.7843, 0.3435, 0.7383], ["Si", 0.6333, 0.074, 0.8761], ["O", 0.6712, 0.3538, 0.9626], ["O", 0.3277, 0.6647, 0.964], ["O", 0.8016, 0.6463, 0.8464], ["Y", 0.9794, 0.3425, 0.6743], ["O", 0.836, 0.671, 0.9632], ["Y", 0.7019, 0.0046, 0.803], ["O", 0.1881, 0.7268, 0.9033], ["Si", 0.3536, 0.3629, 0.867], ["Y", 0.3431, 0.0192, 0.6735], ["O", 0.2804, 0.3213, 0.9004], ["Y", 0.3508, 0.5196, 0.674], ["O", 0.8329, 0.17, 0.6453], ["Y", 0.7645, 0.71, 0.7983], ["O", 0.8252, 0.2137, 0.71], ["O", 0.3976, 0.6623, 0.9008], ["O", 0.638, 0.8937, 0.7582], ["Y", 0.7853, 0.9701, 0.9338], ["O", 0.1633, 0.7531, 0.7272], ["Y", 0.3689, 0.5833, 0.7992], ["O", 0.3427, 0.1785, 0.6468], ["O", 0.9465, 0.1003, 0.8932], ["Y", 0.1062, 0.288, 0.7403], ["O", 0.0778, 0.1958, 0.6949], ["O", 0.4713, 0.4916, 0.9618], ["Si", 0.01, 0.0297, 0.6836], ["O", 0.6007, 0.9928, 0.9079], ["Y", 0.7133, 0.7883, 0.729], ["Y", 0.0906, 0.918, 0.7501], ["Si", 0.5054, 0.4606, 0.7368], ["O", 0.6603, 0.8476, 0.6474], ["O", 0.2613, 0.6901, 0.8254], ["Y", 0.3842, 0.8427, 0.9323], ["O", 0.8355, 0.6605, 0.649], ["O", 0.5067, 0.999, 0.9647], ["O", 0.0536, 0.0928, 0.7613], ["O", 0.3415, 0.6719, 0.6467], ["Y", 0.275, 0.4835, 0.9343], ["O", 0.9509, 0.5114, 0.8501], ["O", 0.7941, 0.2313, 0.883], ["O", 0.1526, 0.3048, 0.963], ["O", 0.9794, 0.9975, 0.9622], ["Y", 0.1181, 0.1427, 0.8086], ["O", 0.1703, 0.3605, 0.6465], ["Y", 0.3143, 0.9337, 0.8256], ["O", 0.8671, 0.7719, 0.7549], ["Y", 0.6579, 0.576, 0.9334], ["Y", 0.0217, 0.7209, 0.9307], ["O", 0.562, 0.5636, 0.7667], ["O", 0.8634, 0.5008, 0.7008], ["O", 0.3407, 0.4965, 0.8504], ["Si", 0.9631, 0.2495, 0.8793], ["O", 0.289, 0.2236, 0.8451], ["O", 0.0104, 0.5239, 0.646], ["O", 0.6502, 0.8039, 0.963], ["Si", 0.9551, 0.6545, 0.8352], ["Y", 0.4407, 0.8981, 0.75], ["O", 0.5068, 0.498, 0.6464], ["O", 0.8042, 0.237, 0.7864], ["O", 0.8432, 0.9423, 0.6965], ["O", 0.9291, 0.6166, 0.8003], ["O", 0.31, 0.6577, 0.7558], ["Y", 0.9342, 0.8936, 0.8697], ["O", 0.6695, 0.3271, 0.6459], ["O", 0.7374, 0.7762, 0.9], ["O", 0.4887, 0.9998, 0.7074], ["Y", 0.8302, 0.3391, 0.9361], ["O", 0.1827, 0.8426, 0.6461], ["O", 0.0806, 0.8106, 0.8465], ["Y", 0.56, 0.7084, 0.8669], ["O", 0.505, 0.0091, 0.6455], ["O", 0.4856, 0.979, 0.7949], ["Si", 0.1627, 0.6028, 0.7355], ["O", 0.2084, 0.9902, 0.7927], ["O", 0.5562, 0.5775, 0.7076], ["Y", 0.6729, 0.0162, 0.6766], ["O", 0.8971, 0.9493, 0.8201], ["O", 0.5408, 0.1459, 0.8638], ["O", 0.0626, 0.9193, 0.9075], ["O", 0.8268, 0.1624, 0.9622], ["O", 0.5321, 0.4551, 0.8749], ["O", 0.9995, 0.5091, 0.962], ["Y", 0.9915, 0.4149, 0.8046], ["O", 0.0071, 0.009, 0.6478], ["O", 0.798, 0.5033, 0.9088], ["O", 0.0527, 0.3887, 0.9016]]}, "structure_after_r2scan": {"lattice_angstrom": [[9.228, 5.328, 0.0], [-9.228, 5.328, 0.0], [0.0, 0.0, 44.969]], "sites_fractional": [["Si", 0.0037, 0.5066, 0.6091], ["Si", 0.1728, 0.8375, 0.609], ["Si", 0.0025, 0.0035, 0.6109], ["Si", 0.1692, 0.3392, 0.6099], ["Si", 0.3374, 0.6711, 0.6102], ["Si", 0.3372, 0.1724, 0.6105], ["Si", 0.504, 0.5009, 0.6093], ["Si", 0.6663, 0.8359, 0.6114], ["Si", 0.5027, 0.0022, 0.6088], ["Si", 0.6687, 0.3318, 0.6095], ["Si", 0.8349, 0.6675, 0.6111], ["Si", 0.8346, 0.1675, 0.6085], ["C", 0.1706, 0.6703, 0.5954], ["C", 0.3364, 0.0047, 0.5956], ["C", 0.1683, 0.1702, 0.5968], ["C", 0.3372, 0.5031, 0.5959], ["C", 0.5018, 0.8356, 0.5955], ["C", 0.5032, 0.3351, 0.5955], ["C", 0.67, 0.67, 0.5969], ["C", 0.8357, 0.0007, 0.5962], ["C", 0.6689, 0.1674, 0.5949], ["C", 0.8347, 0.5022, 0.596], ["C", 0.0021, 0.8355, 0.5972], ["C", 0.0015, 0.337, 0.5959], ["Si", 0.1676, 0.6673, 0.5535], ["Si", 0.3339, 0.0008, 0.5536], ["Si", 0.1669, 0.1672, 0.5541], ["Si", 0.3341, 0.5005, 0.5537], ["Si", 0.5002, 0.8334, 0.5537], ["Si", 0.5003, 0.3333, 0.5536], ["Si", 0.6674, 0.6674, 0.5542], ["Si", 0.8335, 0.9996, 0.5539], ["Si", 0.6668, 0.1666, 0.5532], ["Si", 0.8333, 0.5004, 0.5538], ["Si", 0.9998, 0.8334, 0.5541], ["Si", 0.0002, 0.334, 0.5536], ["C", 0.1667, 0.5, 0.5395], ["C", 0.3333, 0.8333, 0.5395], ["C", 0.1667, 1.0, 0.5395], ["C", 0.3333, 0.3333, 0.5395], ["C", 0.5, 0.6667, 0.5395], ["C", 0.5, 0.1667, 0.5395], ["C", 0.6667, 0.5, 0.5395], ["C", 0.8333, 0.8333, 0.5395], ["C", 0.6667, 1.0, 0.5395], ["C", 0.8333, 0.3333, 0.5395], ["C", 0.0, 0.6667, 0.5395], ["C", 0.0, 0.1667, 0.5395], ["Si", 0.1667, 0.5, 0.4974], ["Si", 0.3333, 0.8333, 0.4974], ["Si", 0.1667, 1.0, 0.4974], ["Si", 0.3333, 0.3333, 0.4974], ["Si", 0.5, 0.6667, 0.4974], ["Si", 0.5, 0.1667, 0.4974], ["Si", 0.6667, 0.5, 0.4974], ["Si", 0.8333, 0.8333, 0.4974], ["Si", 0.6667, 1.0, 0.4974], ["Si", 0.8333, 0.3333, 0.4974], ["Si", 0.0, 0.6667, 0.4974], ["Si", 0.0, 0.1667, 0.4974], ["C", 0.1667, 0.6667, 0.4834], ["C", 0.3333, 0.0, 0.4834], ["C", 0.1667, 0.1667, 0.4834], ["C", 0.3333, 0.5, 0.4834], ["C", 0.5, 0.8333, 0.4834], ["C", 0.5, 0.3333, 0.4834], ["C", 0.6667, 0.6667, 0.4834], ["C", 0.8333, 0.0, 0.4834], ["C", 0.6667, 0.1667, 0.4834], ["C", 0.8333, 0.5, 0.4834], ["C", 0.0, 0.8333, 0.4834], ["C", 0.0, 0.3333, 0.4834], ["Si", 0.1667, 0.6667, 0.4414], ["Si", 0.3333, 0.0, 0.4414], ["Si", 0.1667, 0.1667, 0.4414], ["Si", 0.3333, 0.5, 0.4414], ["Si", 0.5, 0.8333, 0.4414], ["Si", 0.5, 0.3333, 0.4414], ["Si", 0.6667, 0.6667, 0.4414], ["Si", 0.8333, 0.0, 0.4414], ["Si", 0.6667, 0.1667, 0.4414], ["Si", 0.8333, 0.5, 0.4414], ["Si", 0.0, 0.8333, 0.4414], ["Si", 0.0, 0.3333, 0.4414], ["C", 1.0, 0.5, 0.4276], ["C", 0.1667, 0.8333, 0.4276], ["C", 0.0, 0.0, 0.4276], ["C", 0.1667, 0.3333, 0.4276], ["C", 0.3333, 0.6667, 0.4276], ["C", 0.3333, 0.1667, 0.4276], ["C", 0.5, 0.5, 0.4276], ["C", 0.6667, 0.8333, 0.4276], ["C", 0.5, 1.0, 0.4276], ["C", 0.6667, 0.3333, 0.4276], ["C", 0.8333, 0.6667, 0.4276], ["C", 0.8333, 0.1667, 0.4276], ["Si", 1.0, 0.5, 0.3854], ["Si", 0.1667, 0.8333, 0.3854], ["Si", 0.0, 0.0, 0.3854], ["Si", 0.1667, 0.3333, 0.3854], ["Si", 0.3333, 0.6667, 0.3854], ["Si", 0.3333, 0.1667, 0.3854], ["Si", 0.5, 0.5, 0.3854], ["Si", 0.6667, 0.8333, 0.3854], ["Si", 0.5, 1.0, 0.3854], ["Si", 0.6667, 0.3333, 0.3854], ["Si", 0.8333, 0.6667, 0.3854], ["Si", 0.8333, 0.1667, 0.3854], ["C", 0.1667, 0.6667, 0.3714], ["C", 0.3333, 0.0, 0.3714], ["C", 0.1667, 0.1667, 0.3714], ["C", 0.3333, 0.5, 0.3714], ["C", 0.5, 0.8333, 0.3714], ["C", 0.5, 0.3333, 0.3714], ["C", 0.6667, 0.6667, 0.3714], ["C", 0.8333, 0.0, 0.3714], ["C", 0.6667, 0.1667, 0.3714], ["C", 0.8333, 0.5, 0.3714], ["C", 0.0, 0.8333, 0.3714], ["C", 0.0, 0.3333, 0.3714], ["H", 0.1667, 0.6667, 0.3476], ["H", 0.3333, 0.0, 0.3476], ["H", 0.1667, 0.1667, 0.3476], ["H", 0.3333, 0.5, 0.3476], ["H", 0.5, 0.8333, 0.3476], ["H", 0.5, 0.3333, 0.3476], ["H", 0.6667, 0.6667, 0.3476], ["H", 0.8333, 0.0, 0.3476], ["H", 0.6667, 0.1667, 0.3476], ["H", 0.8333, 0.5, 0.3476], ["H", 0.0, 0.8333, 0.3476], ["H", 0.0, 0.3333, 0.3476], ["Si", 0.9991, 0.5006, 0.9993], ["Si", 0.1707, 0.8344, 0.9996], ["Si", 0.994, 0.996, 0.9993], ["Si", 0.1596, 0.3233, 0.9994], ["Si", 0.3295, 0.6641, 0.0007], ["Si", 0.3309, 0.162, 0.9991], ["Si", 0.4919, 0.4946, 0.9992], ["Si", 0.6572, 0.825, 0.9999], ["Si", 0.499, 0.0003, 0.9999], ["Si", 0.6642, 0.3347, 0.9987], ["Si", 0.8323, 0.6658, 0.9997], ["Si", 0.8282, 0.1612, 0.9994], ["C", 0.1642, 0.665, 0.0139], ["C", 0.3329, 0.9993, 0.0143], ["C", 0.1626, 0.161, 0.0137], ["C", 0.3271, 0.4948, 0.0133], ["C", 0.496, 0.8307, 0.0143], ["C", 0.4969, 0.3313, 0.0129], ["C", 0.6623, 0.661, 0.0132], ["C", 0.8272, 0.9947, 0.0133], ["C", 0.6661, 0.1683, 0.0132], ["C", 0.8322, 0.4996, 0.0134], ["C", 0.9998, 0.8322, 0.0128], ["C", 0.9962, 0.3305, 0.0126], ["Si", 0.1661, 0.6664, 0.0559], ["Si", 0.3331, 0.9999, 0.0559], ["Si", 0.1659, 0.1653, 0.0557], ["Si", 0.3321, 0.4987, 0.0557], ["Si", 0.4993, 0.8329, 0.056], ["Si", 0.4996, 0.3329, 0.0555], ["Si", 0.6657, 0.6652, 0.0557], ["Si", 0.8321, 0.9991, 0.0557], ["Si", 0.6667, 0.1673, 0.0555], ["Si", 0.8331, 0.4998, 0.0556], ["Si", 0.0003, 0.8333, 0.0555], ["Si", 0.9992, 0.3329, 0.0554], ["C", 0.1667, 0.5, 0.0699], ["C", 0.3333, 0.8333, 0.0699], ["C", 0.1667, 1.0, 0.0699], ["C", 0.3333, 0.3333, 0.0699], ["C", 0.5, 0.6667, 0.0699], ["C", 0.5, 0.1667, 0.0699], ["C", 0.6667, 0.5, 0.0699], ["C", 0.8333, 0.8333, 0.0699], ["C", 0.6667, 1.0, 0.0699], ["C", 0.8333, 0.3333, 0.0699], ["C", 0.0, 0.6667, 0.0699], ["C", 0.0, 0.1667, 0.0699], ["Si", 0.1667, 0.5, 0.112], ["Si", 0.3333, 0.8333, 0.112], ["Si", 0.1667, 1.0, 0.112], ["Si", 0.3333, 0.3333, 0.112], ["Si", 0.5, 0.6667, 0.112], ["Si", 0.5, 0.1667, 0.112], ["Si", 0.6667, 0.5, 0.112], ["Si", 0.8333, 0.8333, 0.112], ["Si", 0.6667, 1.0, 0.112], ["Si", 0.8333, 0.3333, 0.112], ["Si", 0.0, 0.6667, 0.112], ["Si", 0.0, 0.1667, 0.112], ["C", 0.1667, 0.6667, 0.126], ["C", 0.3333, 0.0, 0.126], ["C", 0.1667, 0.1667, 0.126], ["C", 0.3333, 0.5, 0.126], ["C", 0.5, 0.8333, 0.126], ["C", 0.5, 0.3333, 0.126], ["C", 0.6667, 0.6667, 0.126], ["C", 0.8333, 0.0, 0.126], ["C", 0.6667, 0.1667, 0.126], ["C", 0.8333, 0.5, 0.126], ["C", 0.0, 0.8333, 0.126], ["C", 0.0, 0.3333, 0.126], ["Si", 0.1667, 0.6667, 0.168], ["Si", 0.3333, 0.0, 0.168], ["Si", 0.1667, 0.1667, 0.168], ["Si", 0.3333, 0.5, 0.168], ["Si", 0.5, 0.8333, 0.168], ["Si", 0.5, 0.3333, 0.168], ["Si", 0.6667, 0.6667, 0.168], ["Si", 0.8333, 0.0, 0.168], ["Si", 0.6667, 0.1667, 0.168], ["Si", 0.8333, 0.5, 0.168], ["Si", 0.0, 0.8333, 0.168], ["Si", 0.0, 0.3333, 0.168], ["C", 1.0, 0.5, 0.1819], ["C", 0.1667, 0.8333, 0.1819], ["C", 0.0, 0.0, 0.1819], ["C", 0.1667, 0.3333, 0.1819], ["C", 0.3333, 0.6667, 0.1819], ["C", 0.3333, 0.1667, 0.1819], ["C", 0.5, 0.5, 0.1819], ["C", 0.6667, 0.8333, 0.1819], ["C", 0.5, 1.0, 0.1819], ["C", 0.6667, 0.3333, 0.1819], ["C", 0.8333, 0.6667, 0.1819], ["C", 0.8333, 0.1667, 0.1819], ["Si", 1.0, 0.5, 0.224], ["Si", 0.1667, 0.8333, 0.224], ["Si", 0.0, 0.0, 0.224], ["Si", 0.1667, 0.3333, 0.224], ["Si", 0.3333, 0.6667, 0.224], ["Si", 0.3333, 0.1667, 0.224], ["Si", 0.5, 0.5, 0.224], ["Si", 0.6667, 0.8333, 0.224], ["Si", 0.5, 1.0, 0.224], ["Si", 0.6667, 0.3333, 0.224], ["Si", 0.8333, 0.6667, 0.224], ["Si", 0.8333, 0.1667, 0.224], ["C", 0.1667, 0.6667, 0.238], ["C", 0.3333, 0.0, 0.238], ["C", 0.1667, 0.1667, 0.238], ["C", 0.3333, 0.5, 0.238], ["C", 0.5, 0.8333, 0.238], ["C", 0.5, 0.3333, 0.238], ["C", 0.6667, 0.6667, 0.238], ["C", 0.8333, 0.0, 0.238], ["C", 0.6667, 0.1667, 0.238], ["C", 0.8333, 0.5, 0.238], ["C", 0.0, 0.8333, 0.238], ["C", 0.0, 0.3333, 0.238], ["H", 0.1667, 0.6667, 0.2618], ["H", 0.3333, 0.0, 0.2618], ["H", 0.1667, 0.1667, 0.2618], ["H", 0.3333, 0.5, 0.2618], ["H", 0.5, 0.8333, 0.2618], ["H", 0.5, 0.3333, 0.2618], ["H", 0.6667, 0.6667, 0.2618], ["H", 0.8333, 0.0, 0.2618], ["H", 0.6667, 0.1667, 0.2618], ["H", 0.8333, 0.5, 0.2618], ["H", 0.0, 0.8333, 0.2618], ["H", 0.0, 0.3333, 0.2618], ["Y", 0.711, 0.3905, 0.8666], ["O", 0.1736, 0.5089, 0.7065], ["O", 0.0091, 0.2614, 0.8439], ["Y", 0.1671, 0.1189, 0.9324], ["Y", 0.6648, 0.4697, 0.6756], ["Y", 0.0225, 0.6896, 0.6767], ["Y", 0.1981, 0.5834, 0.8705], ["O", 0.0996, 0.9466, 0.698], ["O", 0.6564, 0.9521, 0.8533], ["O", 0.0267, 0.4677, 0.7539], ["O", 0.59, 0.7167, 0.818], ["O", 0.332, 0.354, 0.7354], ["O", 0.1707, 0.3601, 0.791], ["O", 0.1851, 0.8344, 0.9631], ["O", 0.5903, 0.3658, 0.7283], ["O", 0.326, 0.1575, 0.9631], ["Y", 0.7867, 0.342, 0.7379], ["Si", 0.6388, 0.0599, 0.876], ["O", 0.6756, 0.3538, 0.9617], ["O", 0.3257, 0.6593, 0.9639], ["O", 0.8057, 0.6346, 0.8461], ["Y", 0.9799, 0.3396, 0.6741], ["O", 0.8346, 0.6691, 0.9625], ["Y", 0.7064, 0.9963, 0.8034], ["O", 0.1932, 0.7213, 0.9038], ["Si", 0.3569, 0.3507, 0.8671], ["Y", 0.3451, 0.017, 0.6735], ["O", 0.2869, 0.315, 0.9007], ["Y", 0.3506, 0.517, 0.673], ["O", 0.8332, 0.1675, 0.6453], ["Y", 0.7686, 0.7019, 0.7981], ["O", 0.8259, 0.2111, 0.7098], ["O", 0.4027, 0.656, 0.9002], ["O", 0.6374, 0.8834, 0.7591], ["Y", 0.7885, 0.9577, 0.9341], ["O", 0.163, 0.7458, 0.7274], ["Y", 0.3733, 0.5776, 0.7993], ["O", 0.3429, 0.175, 0.6469], ["O", 0.9513, 0.0926, 0.8935], ["Y", 0.1065, 0.2809, 0.7403], ["O", 0.0754, 0.1896, 0.6949], ["O", 0.4779, 0.4917, 0.9618], ["Si", 0.0085, 0.0237, 0.6835], ["O", 0.6059, 0.9846, 0.9083], ["Y", 0.7116, 0.7809, 0.7291], ["Y", 0.0919, 0.912, 0.7497], ["Si", 0.5039, 0.4519, 0.7367], ["O", 0.66, 0.8442, 0.6473], ["O", 0.2704, 0.6853, 0.8259], ["Y", 0.3907, 0.8391, 0.933], ["O", 0.8371, 0.6576, 0.6488], ["O", 0.5023, 0.0013, 0.9644], ["O", 0.0516, 0.0847, 0.7617], ["O", 0.3402, 0.6699, 0.6466], ["Y", 0.2882, 0.4812, 0.9348], ["O", 0.9584, 0.5034, 0.8494], ["O", 0.7971, 0.2199, 0.8821], ["O", 0.1528, 0.3052, 0.9627], ["O", 0.9809, 0.9937, 0.9624], ["Y", 0.1198, 0.1348, 0.8084], ["O", 0.1693, 0.3572, 0.6463], ["Y", 0.3217, 0.9344, 0.8264], ["O", 0.8677, 0.7664, 0.7546], ["Y", 0.6594, 0.5469, 0.9332], ["Y", 0.0256, 0.7161, 0.931], ["O", 0.5636, 0.554, 0.7668], ["O", 0.8653, 0.4974, 0.7006], ["O", 0.3454, 0.4845, 0.8504], ["Si", 0.9667, 0.2397, 0.8787], ["O", 0.2899, 0.2094, 0.8456], ["O", 0.0101, 0.5202, 0.6458], ["O", 0.6428, 0.8087, 0.9636], ["Si", 0.9607, 0.6462, 0.8348], ["Y", 0.4428, 0.8935, 0.7509], ["O", 0.508, 0.4964, 0.6462], ["O", 0.8094, 0.2282, 0.7866], ["O", 0.8419, 0.9356, 0.6967], ["O", 0.9347, 0.6095, 0.7997], ["O", 0.3114, 0.6526, 0.7563], ["Y", 0.9375, 0.8848, 0.8698], ["O", 0.6694, 0.3257, 0.6458], ["O", 0.7423, 0.76, 0.9003], ["O", 0.4895, 0.9926, 0.708], ["Y", 0.8378, 0.3317, 0.9363], ["O", 0.1836, 0.8419, 0.6459], ["O", 0.085, 0.8027, 0.8462], ["Y", 0.5655, 0.6938, 0.867], ["O", 0.5053, 0.0071, 0.6455], ["O", 0.4911, 0.9708, 0.7962], ["Si", 0.1649, 0.5973, 0.7358], ["O", 0.2162, 0.9857, 0.7918], ["O", 0.5496, 0.5704, 0.708], ["Y", 0.6728, 0.0117, 0.676], ["O", 0.9013, 0.9371, 0.8198], ["O", 0.5417, 0.1248, 0.8625], ["O", 0.0676, 0.9142, 0.9072], ["O", 0.826, 0.1542, 0.9621], ["O", 0.5356, 0.4375, 0.8744], ["O", 0.9981, 0.5059, 0.962], ["Y", 0.9959, 0.406, 0.8043], ["O", 0.0056, 0.0053, 0.6478], ["O", 0.8029, 0.4874, 0.9077], ["O", 0.0577, 0.3815, 0.9001]]}, "definitions": "The barrier for holes is the channel's valence edge less the insulator's, and that for electrons is the insulator's conduction edge less the channel's. By our own rule, the glass's valence edge passes over one filled level for every 20 anions, which in oxides usually puts it 0.2 to 0.7 eV under the highest, and with nitrogen can put it further. Its conduction edge passes over up to as many empty levels that are spread over fewer than ten atoms.", "run_times": ["r²SCAN and HSE06 on the channel's crystal (8 atoms): 8 s on 16 vCPUs (Intel Xeon).", "melt, quench and vibrations of the glass with PET-MAD, 6 runs (104 atoms): 2,905 to 3,006 s each on 4 vCPUs (AMD EPYC).", "r²SCAN relaxation of the glass in the DFT code, 6 runs (104 atoms): 149 to 583 s each on 16 vCPUs (AMD EPYC, Intel Xeon).", "levels of the glass in the DFT code, once with HSE06 and twice with dielectric-dependent PBE0, 6 runs (104 atoms): 224 to 432 s each on 16 vCPUs (AMD EPYC, Intel Xeon).", "melt and quench of the insulator on the channel with PET-MAD, 10 runs (271 atoms): 618 to 1,566 s each on 16 vCPUs (AMD EPYC, Intel Xeon).", "r²SCAN relaxation of the stack in the DFT code, 10 runs (367 atoms): 210 to 615 s each on 16 vCPUs (AMD EPYC, Intel Xeon)."]}